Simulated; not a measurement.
{"property": "capture of carriers at a defect's level", "host": "α-Al₂O₃", "formula": "Al2O3", "space_group": "R-3c", "defect": "C on a site of O next to Hf on a site of Al", "symbol": "C_O–Hf_Al", "level": "(+1/0)", "series": ["Capture at the levels of C_O–Hf_Al in α-Al₂O₃", "Capture at the (+1/0) level of C_O in α-Al₂O₃, alone and with a neighbouring defect", "Capture at the (+1/0) level of Hf_Al in α-Al₂O₃, alone and with a neighbouring defect"], "method": "Every value is calculated by DFT, and not measured, in our plane-wave PAW DFT code. Each is under its method's name: the screened hybrid HSE06; DD-r²SCAN, which is r²SCAN with a share of 1/ε∞ = 0.322 of unscreened exact exchange; the middle-range hybrid HISS; or plain r²SCAN, whose gap is too narrow. The cell has 190 sites, on r²SCAN's lattice, with one mean-value k-point and smooth cutoffs centred on 510 eV (HSE06 and HISS) and 540 eV (DD-r²SCAN and r²SCAN). Each charge's start came from a search of many sites, shapes and spins in r²SCAN and HSE06, on an earlier build. HSE06 relaxed those starts. To find two states that a downhill path joins, one charge's structure is then given the other charge and relaxed. Each method relaxed both states at those spins, and followed each along the line through the minima, with closed shells kept unpolarised. Lower electronic states were searched for at both minima's structures, and not at the other points. The points take a looser SCF tolerance than the default, which moved a test's energy by under 0.2 meV. Where the carrier leaves its orbital on the defect, the difference of the two curves is extended as a straight line. Levels have Kumagai and Oba's correction (Phys. Rev. B 89, 195205), and count from that method's own band edges. The ions beyond the cell are added, as a second vibration that a point charge displaces, to the relaxation energies, Huang–Rhys factors, light, barriers and cross-sections. Cross-sections follow Alkauskas, Yan and Van de Walle (Phys. Rev. B 90, 075202), on each method's anharmonic curves. All take HSE06's electron–phonon coupling with the bands within 26 meV of the edge, uncorrected for the cell's charge, and a point charge's Sommerfeld factor at HSE06's harmonic mean mass. That analysis is by our own code. There is no spin–orbit coupling, dispersion term, vibrational entropy or narrowing of the gap by vibrations.", "lab_check": {"result": "This kind missed most of the marks that were set before it was compared with measurements. Only its levels passed. The figures are HSE06's, mostly for Si, Ge and GaN, and no gate oxide or silicon nitride was checked.", "levels": "Passed in HSE06 and DD-r²SCAN, and missed in the other two. 55 of 57 were found, and missed by 0.13 eV on average (10% of the gap), and by up to 0.67. DD-r²SCAN's missed by 0.13, HISS's by 0.18 and r²SCAN's by 0.28. Differences within a host missed by 0.14 eV, which is 90% of their mean size, though those over 0.2 eV had the right sign in 93% of pairs. The only three in oxides (Ga₂O₃ and ZnO) were all about 0.4 eV too shallow (34 to 71% of their depth). HSE06's gaps of GaN and AlN are 8% too narrow, and the other hybrids' 5 to 16% too wide. Oxides' gaps may be further off.", "relaxation_energies": "Missed. 20 were too large by 0.17 eV on average (53% of the measured mean), as an offset and not a factor, and the other hybrids' were larger still. In GaN about 0.07 eV of that comes from how the measured ones are defined. Changes within a host were good to 28%, and those over 0.1 eV had the right sign in 96% of pairs. Ten phonon energies were 37% too low, largely as they leave out the ions beyond the cell.", "light": "Missed. All 16 energies were too low, by 0.45 eV on average (17%; DD-r²SCAN's missed by 12% and HISS's by 11%) and by up to 1.3 in ZnO, though changes over 0.2 eV within a host all had the right sign. Ten widths in GaN were within 11% on average, but their order was unreliable.", "cross_sections": "Missed badly. 30 of 44 got a value. The 16 that release under three times their relaxation energy were off by a median factor of 10, and by up to 10⁵. The other 14 were off by a median factor of about 6,000, and by up to 10¹⁰ or more, nearly all too low, as were all 7 at attractive centres.", "barriers": "Missed. The cross-sections' own had a value for only 11, which missed by 0.02 eV on average, or as much as their size. Of the 16 classical barriers on the curves, 8 were under 0.1 eV, and the rest were 0.12 to 2.3 eV. So a high barrier or a small cross-section here doesn't show that the real capture is slow."}, "known_error": "A random sample, of 69 levels of 25 defects, was repeated in HSE06 in a cell about twice as large, at one k-point. In gaps over 2 eV the levels moved by 0.3% of the gap on average, the relaxation energies by 1.5% of their mean and the barriers by 5% of theirs. In narrower gaps those were 1.3%, 7% and 27%, the last mostly in a few cases. Cross-sections typically moved under twofold, but at worst by over 10⁵ (in Ge). By the later, fuller set of those repeats, about one in nine distances between the minima, and one in seven Huang–Rhys factors, moved by 10% or more. Searching 26 crossings in all coordinates changed their barriers by about 20% of their mean, and lowered 5 by over 0.1 eV. In a small cell, VASP's HSE06 repeated 172 sums of the two relaxation energies to 0.3% of their mean in the wider gaps, and to 0.5% in the narrower. In one more it ended in another electronic state, and was 55% higher. A barrier that rests on an extended curve is rough. Searching 61 defects again, with three times the random moves, found a lower state at 7 of their 183 stable charges (4%).", "definitions": "Q is the mass-weighted distance along the straight line from the higher charge's minimum (x = 0) to the lower's (x = 1). A charge's relaxation energy is its energy at the other's structure above its own minimum. Its phonon energy is from the cell's curvature along Q about that minimum, and its Huang–Rhys factor counts the phonons in its relaxation. A barrier on the curves is the least classical energy at which the two states meet, with the carrier at its band's edge. Tunnelling or a crossing off the line can make a real activation energy far lower, and a repulsive centre's field adds to it. Marcus's is (released − λ)²/4λ, for the mean relaxation energy λ, where the two are within twofold. A capture is inverted if it releases more than the final charge's relaxation energy. Light's energies are vertical ones, between the level and that band's edge. They're given where they lie in the gap and both charges keep the carrier on the defect, and don't show that it glows. A width is at half height, for a Gaussian. It takes one vibration along the line for all those in the cell, and so is narrower than they would give wherever soft and stiff ones both take part. A cross-section is for direct capture by many phonons alone, into one final structure, and is the coefficient over √(3kT/m), with the density-of-states mass. It leaves out capture through excited or hydrogen-like states, other vibrations, Auger capture and light, so a real one can be far larger. The carrier is taken to be in its band, though many oxides trap holes by themselves. A host's atom between the sites, with an empty site beside it, has sometimes just swung aside by about 1 Å, with its bonds whole. A small v is a vacancy.", "notes_with_values_in_HSE06_unless_they_name_another_method": ["Some of these results are doubtful; see the notes after them."], "band_gap_eV": {"HSE06": 8.11, "DD-r²SCAN": 10.15, "HISS": 9.45, "r²SCAN": 7.15}, "level_above_valence_band_eV": {"HSE06": 2.96, "DD-r²SCAN": 3.78, "HISS": 3.48, "r²SCAN": 2.0}, "distance_between_the_minima_u½Å": {"HSE06": 3.57, "DD-r²SCAN": 3.56, "HISS": 3.61, "r²SCAN": 3.36}, "longest_move_of_an_atom_Å": {"HSE06": 0.67, "DD-r²SCAN": 0.67, "HISS": 0.68, "r²SCAN": 0.63}, "part_of_each_relaxation_energy_from_ions_beyond_the_cell_eV": 0.39, "states": [{"charge": 1, "net_spin_μB": 0, "structure_in_HSE06": "One C lies 0.45 Å from a 4-fold site of O, with 1 O at 1.66 Å, 3 Al at 1.97 to 2.02 Å and 1 Hf at 2.17 Å. One Hf lies on a 6-fold site of Al, with 5 O at 1.97 to 2.20 Å and 1 C at 2.17 Å. Those two atoms are 2.17 Å apart. Of the host's other atoms, these have drawn apart: Al–O from 1.97 to 2.75 Å.", "relaxation_energy_eV": {"HSE06": 1.58, "DD-r²SCAN": 1.62, "HISS": 1.65, "r²SCAN": 1.31}, "phonon_energy_meV": {"HSE06": 57, "DD-r²SCAN": 55, "HISS": 58, "r²SCAN": 47}, "Huang_Rhys_factor": {"HSE06": 25.0, "DD-r²SCAN": 26.0, "HISS": 25.0, "r²SCAN": 23.0}}, {"charge": 0, "net_spin_μB": 1, "structure_in_HSE06": "One C lies on a 4-fold site of O, with 3 Al at 1.91 to 2.01 Å and 1 Hf at 2.06 Å. One Hf lies on a 6-fold site of Al, with 5 O at 1.99 to 2.16 Å and 1 C at 2.06 Å. Those two atoms are 2.06 Å apart.", "relaxation_energy_eV": {"HSE06": 3.99, "DD-r²SCAN": 4.27, "HISS": 4.35, "r²SCAN": 3.7}, "phonon_energy_meV": {"HSE06": 58, "DD-r²SCAN": 59, "HISS": 60, "r²SCAN": 58}, "Huang_Rhys_factor": {"HSE06": 65.0, "DD-r²SCAN": 69.0, "HISS": 70.0, "r²SCAN": 61.0}}], "electron_capture": {"reaction": "C_O–Hf_Al(+1) + e⁻ → C_O–Hf_Al(0)", "centre": "attractive", "energy_released_eV": {"HSE06": 5.16, "DD-r²SCAN": 6.37, "HISS": 5.97, "r²SCAN": 5.15}, "barrier_rests_on_an_extended_curve_in": "DD-r²SCAN, HISS and r²SCAN", "barrier_on_the_curves_eV": {"DD-r²SCAN": "0.4 to 1.0, by where the extension begins", "HISS": "0.2 to 0.6, by where the extension begins"}, "emitted_light_eV": {"HSE06": 1.17, "DD-r²SCAN": 2.09, "HISS": 1.62, "r²SCAN": 1.45}, "its_width_at_0_K_eV": {"HSE06": 0.89, "DD-r²SCAN": 0.98, "HISS": 0.91, "r²SCAN": 1.01}, "absorbed_light_that_frees_the_carrier_eV": {"HSE06": 6.74, "DD-r²SCAN": 7.98, "HISS": 7.62, "r²SCAN": 6.46}, "doubts_on_the_cross_section": "With the coupling at C_O–Hf_Al(+1) instead, HSE06 gives 1.2e-16 cm². An attractive centre often captures much faster through its hydrogen-like states.", "direct_multiphonon_cross_section_at_300_K_cm²": {"HSE06": 1.5e-15, "r²SCAN": 1.3e-15}, "in_HSE06": {"coupling_eV_per_u½Å": 0.035, "coupling_taken_at": "C_O–Hf_Al(0)", "Sommerfeld_factor_at_300_K": 10.0, "coefficient_at_300_K_cm³_per_s": 2.8e-08, "cross_section_cm²": {"150 K": 2.1e-15, "450 K": 1.6e-15}, "its_activation_energy_near_300_K_eV": 0.0}}, "hole_capture": {"reaction": "C_O–Hf_Al(0) + h⁺ → C_O–Hf_Al(+1)", "centre": "neutral", "energy_released_eV": {"HSE06": 2.96, "DD-r²SCAN": 3.78, "HISS": 3.48, "r²SCAN": 2.0}, "barrier_on_the_curves_eV": {"HSE06": "not found, as the level stops moving", "DD-r²SCAN": "not found, as the level stops moving", "HISS": "not found, as the level stops moving"}, "emitted_light_eV": {"HSE06": 1.38, "DD-r²SCAN": 2.17, "HISS": 1.83, "r²SCAN": 0.69}, "its_width_at_0_K_eV": {"HSE06": 0.55, "DD-r²SCAN": 0.56, "HISS": 0.56, "r²SCAN": 0.54}, "absorbed_light_that_frees_the_carrier_eV": {"HSE06": 6.95, "DD-r²SCAN": 8.06, "HISS": 7.83, "r²SCAN": 5.7}, "direct_multiphonon_cross_section_at_300_K_cm²": {"r²SCAN": 7.4e-16}, "in_HSE06": {"coupling_eV_per_u½Å": 0.025, "coupling_taken_at": "C_O–Hf_Al(+1)", "Sommerfeld_factor_at_300_K": 1.0}}, "agreement_between_methods": {"the_level_lies": {"in the gap's lower half": "HSE06, DD-r²SCAN, HISS and r²SCAN"}, "the_electron's_capture_is": {"inverted": "HSE06, DD-r²SCAN, HISS and r²SCAN"}, "the_hole's_capture_is": {"inverted": "HSE06, DD-r²SCAN, HISS and r²SCAN"}, "range_of_λ_among_the_hybrids_as_percent_of_its_mean": 7}, "atoms_in_HSE06": {"orbital_that_takes_the_carrier": "By Löwdin's projections at x = 0.5 and one k-point, which can make like atoms differ, it has 59% on C1 (mostly p), 13% on O1 (mostly p) and 9% on Hf1 (mostly d), and 0% on the half of the atoms that is furthest from the defect.", "bonds_and_near_distances_that_change_most_Å_from_+1_to_0": ["O1–C1 1.660 → 2.634", "Al4–O1 2.754 → 1.951", "O6–Al2 1.874 → 2.045", "C1–Hf1 2.174 → 2.058", "Al3–C1 2.017 → 1.912", "Al2–O5 2.261 → 2.171"], "columns": "atom | place at x = 0, in Å from the defect's middle | move to x = 1, in Å | moments at x = 0 and 1, in μB | Bader charges likewise", "nearest_atoms": ["C1 | -0.44 0.54 0.83 | 0.16 0.17 -0.22 | 0.00 0.57 | -1.61 -2.08", "Hf1 | 0.44 -0.54 -0.83 | 0.02 0.00 0.00 | 0.00 0.12 | 2.62 2.58", "O1 | -0.98 -0.28 2.17 | -0.10 -0.41 0.52 | 0.00 0.04 | -1.44 -1.72", "Al1 | -2.01 0.86 -0.32 | 0.05 0.00 -0.02 | 0.00 0.04 | 2.55 2.55", "Al2 | 0.83 -0.52 1.89 | -0.23 0.00 0.03 | 0.00 0.04 | 2.56 2.56", "O2 | -1.28 -0.50 -1.78 | 0.01 0.01 -0.01 | 0.00 0.00 | -1.60 -1.61", "O3 | 1.53 0.93 -1.66 | 0.02 0.00 -0.04 | 0.00 0.01 | -1.61 -1.62", "Al3 | 0.52 2.22 1.41 | 0.05 0.04 -0.04 | 0.00 0.04 | 2.55 2.55", "O4 | 1.33 -2.17 -1.69 | 0.01 -0.02 -0.01 | 0.00 0.02 | -1.62 -1.63", "O5 | -0.15 -2.02 0.51 | -0.02 0.02 0.02 | 0.00 0.00 | -1.61 -1.64", "O6 | 2.15 -0.57 0.55 | -0.02 0.01 -0.01 | 0.00 0.01 | -1.68 -1.66", "Al4 | -1.88 -2.05 4.08 | 0.06 0.10 -0.09 | 0.00 0.00 | 2.58 2.59"]}, "curves_in_HSE06": {"columns": "x | Q in u½Å | the cell's energy in eV above its own minimum, of C_O–Hf_Al(+1) | of C_O–Hf_Al(0). Brackets mark a point that the curve leaves out, as one charge's electrons are changing their state there or before it, and a dash one that wasn't obtained.", "points": ["-0.48 | -1.71 | 2.690 | –", "-0.39 | -1.40 | 1.468 | (6.397)", "-0.29 | -1.03 | 0.627 | 5.371", "-0.23 | -0.81 | 0.342 | 4.930", "0.00 | 0.00 | 0.000 | 3.596", "0.17 | 0.59 | 0.088 | 2.602", "0.33 | 1.19 | 0.269 | 1.707", "0.50 | 1.78 | 0.474 | 0.993", "0.67 | 2.38 | 0.682 | 0.465", "0.83 | 2.97 | 0.901 | 0.125", "1.00 | 3.57 | 1.184 | 0.000", "1.18 | 4.21 | 1.682 | 0.184", "1.32 | 4.70 | 2.322 | 0.646", "1.45 | 5.16 | 3.270 | 1.458", "1.56 | 5.58 | 4.588 | 2.671"]}, "host_crystal": {"primitive_cell_Å": ["-4.7596 0.0000 0.0000", "2.3798 -4.1219 0.0000", "-2.3798 1.3740 4.3321"], "supercell_matrix": [[-2, -3, -1], [0, 2, -1], [3, 0, -1]], "nearest_image_Å": 12.7, "means_over_directions_in_r²SCAN": {"optical_permittivity": 3.1, "static_permittivity": 10.1, "mean_longitudinal_optical_phonon_meV": 108}, "masses_of_one_band_and_valley_in_HSE06": {"electron": {"density_of_states": 0.38, "harmonic_mean": 0.38}, "hole": {"density_of_states": 2.1, "harmonic_mean": 0.9}}}, "notes_on_the_results": {"notes_with_values_in_HSE06_unless_they_name_another_method": ["At the other charge's structure C_O–Hf_Al(+1) has a lower electronic state than the one whose values are given: by 0.17 eV in HSE06 (net spin 0 μB), 0.36 eV in DD-r²SCAN (net spin 0 μB), 0.24 eV in HISS (net spin 0 μB) and 0.22 eV in r²SCAN (net spin 0 μB).", "In HSE06, DD-r²SCAN and HISS the level stops moving along the line before it reaches the valence band. An excited state, which an extended curve may follow, or other motions could still take it there, so this doesn't show that holes are captured slowly.", "In HSE06 the carrier moves to other atoms on the way to the conduction band, and the curves follow it. Its first orbital might give a lower barrier.", "In HSE06, DD-r²SCAN, HISS and r²SCAN an atom moves by over 0.6 Å, so one straight vibration describes the change only roughly.", "In DD-r²SCAN and HISS the range of the electron's barrier includes an extension from a point at which two orbitals seem to mix, which tends to be too high."]}, "run_times": ["HSE06 relaxation and search for lower electronic states in our DFT code, 3 runs (190 atoms): 19 to 35 s each on one H100.", "HSE06 in our DFT code: both charges' relaxations, the points of both curves, and the searches for lower electronic states (190 atoms): 235 s on one H100.", "HSE06 relaxation of the perfect supercell, and band edges in the primitive cell, in our DFT code (190 atoms): 22 s on one H200.", "HSE06 electron–phonon couplings with the band edges in our DFT code (190 atoms): 125 s on one H100.", "DD-r²SCAN in our DFT code: both charges' relaxations, the points of both curves, and the searches for lower electronic states (190 atoms): 261 s on one H100.", "DD-r²SCAN relaxation of the perfect supercell, and band edges in the primitive cell, in our DFT code (190 atoms): 14 s on one H200.", "HISS in our DFT code: both charges' relaxations, the points of both curves, and the searches for lower electronic states (190 atoms): 278 s on one H100.", "HISS relaxation of the perfect supercell, and band edges in the primitive cell, in our DFT code (190 atoms): 28 s on one H200.", "r²SCAN in our DFT code: both charges' relaxations, the points of both curves, and the searches for lower electronic states (190 atoms): 974 s on 32 vCPUs (Intel Xeon Platinum 8488C).", "r²SCAN relaxation of the perfect supercell, and band edges in the primitive cell, in our DFT code (190 atoms): 12 s on 32 vCPUs (AMD EPYC)."]}